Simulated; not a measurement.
{"material": "amorphous SiO₂/largely crystalline HfO₂ with an oxide layer of 50% Gd and 50% Ta", "family": "dipole layers between amorphous silica and largely crystalline hafnia", "design": {"dopant": "Gd", "codopant": "Ta", "share": 50}, "added_cations_1e14_per_cm2": {"Gd": 3.63, "Ta": 3.63}, "method": "Learned potentials made this structure. NEP89 quenched the two films, and PET-MAD relaxed them, and then, with every mass set to 25 u, melted the middle of the stack at 5000 K, held it at 3200 K for 4.5 ps, cooled it to 1400 K in 9 ps and then to 100 K, and relaxed it. r²SCAN in VASP at 420 eV (PAW, Γ point, dipole correction) then relaxed it for up to 12 steps, towards 0.12 eV/Å. Atoms tagged 0 stayed where the potentials put them, and those tagged 2 moved as one body. A threshold shift is the vacuum step of a blank, which is the same stack with a layer of HfO₂, less this stack's. The learned potential is poor for open 4f shells, so it melted Y in place of Gd, and only the DFT relaxation tells the two apart. There Gd is trivalent, with its 4f electrons held in the core, so their levels are left out of the gap. Our DFT code has no PAW file of Eu, Gd or Yb with 4f in the core, so VASP calculated these cells. The undoped ones are our DFT code's.", "check_against_measurements": "This method missed its check: for six elements, differences between mean shifts were 0.32 V off, where 0.25 was allowed and predicting no change gives 0.44. That supports a large change's direction, and not its size. The other quantities are unchecked. Measured with Gd alone, in other stacks: about −0.35 V from a cap of unknown dose, though +0.11 V without the gate's silicon overlayer (Caraveo-Frescas et al., Applied Physics Letters, 2012).", "limits": "There is no silicon channel, gate metal or fixed charge, and the layer was put at the interface by hand. The potentials have no explicit long-range electrostatics. PET-MAD's energies favour large dipoles more than r²SCAN's do, so it probably exaggerates differences between layers. The slab's free faces can set its gap. The melt's height is fixed by an assumed volume for each oxide, which the added thickness mostly repeats.", "note": "This is one small glass. Its step scatters from glass to glass by 0.6 to 1.2 V, depending on the layer, so only the mean of many is a prediction. A state's shares are of its weight inside VASP's PAW spheres, and another division would give other shares.", "zero_of_the_shifts": "The blank only adds HfO₂ to HfO₂, which should shift nothing, yet its vacuum step lies 0.26 ± 0.05 V from that of the stack with no layer, for an unknown cause. So the zero of these shifts is unsure by about that much, and those from the blank were mostly more negative than the measured ones. This layer's mean shift is negative from the blank and positive from the stack with no layer, so the calculation doesn't show which way it moves a threshold.", "threshold_shift_of_all_cells_V": {"mean": -0.164, "standard_error": 0.07, "cells": 128, "mean_from_the_stack_with_no_layer": 0.1}, "r2SCAN": {"vacuum_step_hafnia_less_silica_eV": -0.828, "slab_gap_eV": 3.574, "highest_filled_state_shares": {"O": 0.93, "Si": 0.0, "Hf": 0.07, "Ta": 0.0, "Gd": 0.0}, "lowest_empty_state_shares": {"O": 0.14, "Si": 0.0, "Hf": 0.16, "Ta": 0.64, "Gd": 0.06}, "threshold_shift_V": -0.226, "largest_force_left_eV_per_angstrom": 0.342, "dopants": {"Gd": {"effective_coordination_number": 5.25, "oxygen_bond_angstrom": 2.296, "share_of_its_oxygens_on_Si": 0.15, "share_of_its_oxygens_on_Hf": 0.65}, "Ta": {"effective_coordination_number": 4.19, "oxygen_bond_angstrom": 1.893, "share_of_its_oxygens_on_Si": 0.06, "share_of_its_oxygens_on_Hf": 0.59}}, "Si_O_Si_bridges": 46, "oxygens_on_one_Si": 4, "O_O_bonds": 0}, "structure_from_the_learned_potentials": {"cell_angstrom": [10.5, 10.5, 29.0], "elements": "O Si O O O Si Si Si Si O O Si O O Si O O Si O O O Si O O O O O Si Si Si O O O O O Si O Si O Si O O O Si Si O O O Si Si O O Si O Si O O O O O O Si O O Si O O O O O O Si Hf O O Hf O Hf O Hf O O Hf O Hf O O O O O Hf Hf Hf O O Hf O O O Hf O Hf O Hf O O O O Hf Hf Hf Hf O Hf O O O Hf O O O O O Hf O Hf O O O O Hf O O O O Hf O O O O O Hf O O O O Ta O Gd O O Gd O O Ta O O O Ta Gd O Ta O Gd O O O O", "tags": "000101101000011110101101111000110100010111000001100111101000011001010111222211211122221111112221221122221111221112222112212122111112211121222211111111111111111111111111", "positions_angstrom": [[9.705, 2.914, 5.086], [5.353, 4.503, 6.497], [2.316, 9.972, 5.611], [6.22, 3.617, 10.363], [0.91, 6.389, 7.426], [9.147, 5.932, 12.035], [5.245, 0.263, 12.637], [0.956, 6.766, 5.827], [1.493, 7.092, 11.453], [6.154, 0.969, 7.692], [7.594, 1.298, 5.524], [10.492, 2.656, 8.236], [0.578, 3.699, 7.141], [7.586, 8.664, 9.845], [4.948, 2.686, 10.748], [1.405, 7.226, 9.827], [2.18, 10.306, 10.219], [9.18, 1.547, 5.863], [5.429, 10.0, 9.735], [6.654, 5.392, 6.117], [1.224, 3.754, 11.466], [2.299, 10.018, 11.836], [1.204, 1.643, 8.614], [6.627, 6.447, 16.161], [8.981, 10.354, 12.718], [5.4, 1.724, 11.95], [9.173, 4.327, 11.815], [7.882, 5.614, 7.123], [3.874, 9.891, 6.147], [2.011, 6.292, 8.612], [0.146, 6.563, 12.205], [6.283, 6.258, 9.701], [5.508, 2.968, 5.98], [2.649, 5.967, 11.692], [10.183, 0.298, 5.513], [0.75, 9.684, 6.076], [4.953, 0.424, 5.445], [7.648, 7.128, 9.452], [9.308, 1.839, 7.461], [2.509, 4.544, 10.914], [10.188, 10.311, 10.101], [3.788, 3.664, 11.247], [0.666, 5.363, 5.004], [6.073, 1.426, 6.127], [3.725, 6.947, 6.31], [9.153, 5.271, 6.278], [5.13, 4.514, 8.118], [2.304, 4.855, 9.322], [10.212, 3.362, 11.09], [10.303, 4.247, 5.82], [4.221, 5.457, 5.852], [9.959, 3.45, 9.507], [0.978, 0.07, 9.113], [7.814, 0.655, 10.493], [6.308, 4.709, 9.198], [3.804, 10.355, 7.711], [1.872, 5.516, 14.445], [2.442, 7.147, 5.374], [4.506, 8.368, 6.072], [0.769, 9.697, 7.709], [0.193, 8.203, 5.61], [6.821, 9.879, 10.518], [6.37, 9.72, 12.067], [7.91, 7.113, 7.773], [4.909, 0.551, 8.661], [1.852, 8.493, 12.118], [7.689, 4.542, 8.344], [4.402, 1.856, 9.47], [3.37, 6.848, 7.906], [3.833, 10.13, 12.296], [8.643, 6.54, 10.611], [9.258, 0.503, 11.258], [0.903, 6.51, 23.557], [0.895, 2.508, 21.989], [0.903, 5.034, 22.173], [4.401, 1.256, 23.57], [7.278, 8.513, 14.324], [9.065, 2.075, 16.678], [2.653, 5.36, 23.989], [0.69, 2.375, 19.758], [9.934, 6.471, 19.761], [2.024, 10.342, 15.995], [6.151, 3.92, 22.463], [6.153, 0.108, 23.996], [0.9, 1.253, 23.569], [7.899, 10.287, 22.175], [6.121, 0.905, 20.091], [2.704, 3.679, 20.37], [2.402, 6.622, 19.505], [0.96, 4.299, 18.373], [6.178, 4.503, 18.445], [4.358, 2.089, 19.842], [7.902, 6.509, 23.56], [4.398, 7.757, 21.982], [0.901, 10.288, 22.168], [9.513, 4.951, 18.407], [2.65, 2.55, 23.944], [7.896, 2.51, 21.984], [4.299, 7.537, 14.829], [7.857, 0.001, 14.358], [6.154, 7.799, 23.937], [7.9, 1.258, 23.568], [4.402, 10.284, 22.181], [2.651, 3.918, 22.468], [9.673, 1.189, 20.291], [9.028, 10.297, 16.002], [0.066, 1.836, 17.919], [7.612, 5.873, 18.94], [6.151, 9.171, 22.465], [9.65, 9.174, 22.454], [6.281, 10.06, 18.49], [2.863, 4.844, 18.686], [8.07, 8.673, 18.105], [4.402, 6.504, 23.565], [2.645, 7.802, 23.935], [9.644, 2.554, 23.946], [7.897, 7.759, 21.975], [0.836, 7.896, 19.911], [0.71, 8.923, 18.076], [9.652, 5.365, 23.987], [4.4, 5.033, 22.174], [5.684, 0.401, 14.17], [9.652, 7.805, 23.925], [4.252, 7.646, 19.843], [4.398, 2.506, 21.984], [2.65, 9.17, 22.46], [4.666, 0.866, 17.959], [9.176, 4.246, 16.159], [9.734, 6.681, 17.131], [6.232, 8.602, 20.166], [8.124, 7.605, 19.848], [9.652, 0.11, 23.985], [6.152, 5.358, 23.988], [9.622, 8.904, 20.399], [2.498, 1.246, 19.572], [7.967, 2.042, 19.887], [2.647, 0.108, 23.988], [2.63, 8.997, 20.296], [7.901, 5.037, 22.172], [0.904, 7.759, 21.971], [6.148, 2.551, 23.939], [9.649, 3.922, 22.469], [6.181, 3.513, 20.222], [9.644, 3.772, 20.279], [6.144, 3.67, 16.608], [7.586, 1.929, 15.075], [6.002, 8.053, 15.531], [4.312, 3.412, 18.36], [5.209, 1.796, 15.987], [8.529, 5.966, 13.542], [3.214, 2.147, 15.039], [7.168, 4.543, 14.961], [10.385, 8.152, 15.224], [4.824, 5.882, 19.14], [9.755, 8.633, 16.871], [1.54, 0.478, 12.903], [7.685, 0.982, 18.033], [4.984, 4.666, 14.281], [3.626, 5.718, 14.978], [10.325, 5.981, 15.037], [0.109, 1.958, 15.176], [1.69, 1.13, 14.743], [4.446, 8.773, 18.258], [2.704, 10.163, 18.086], [6.122, 9.702, 16.431], [9.926, 1.904, 11.628], [3.406, 5.427, 16.765], [8.136, 3.387, 18.297]]}, "structure_after_r2SCAN": {"cell_angstrom": [10.5, 10.5, 29.0], "elements": "O Si O O O Si Si Si Si O O Si O O Si O O Si O O O Si O O O O O Si Si Si O O O O O Si O Si O Si O O O Si Si O O O Si Si O O Si O Si O O O O O O Si O O Si O O O O O O Si Hf O O Hf O Hf O Hf O O Hf O Hf O O O O O Hf Hf Hf O O Hf O O O Hf O Hf O Hf O O O O Hf Hf Hf Hf O Hf O O O Hf O O O O O Hf O Hf O O O O Hf O O O O Hf O O O O O Hf O O O O Ta O Gd O O Gd O O Ta O O O Ta Gd O Ta O Gd O O O O", "tags": "000101101000011110101101111000110100010111000001100111101000011001010111222211211122221111112221221122221111221112222112212122111112211121222211111111111111111111111111", "positions_angstrom": [[9.705, 2.914, 5.086], [5.353, 4.503, 6.497], [2.316, 9.972, 5.611], [6.197, 3.597, 10.36], [0.91, 6.389, 7.426], [9.196, 5.997, 11.915], [5.27, 0.168, 12.552], [0.956, 6.766, 5.827], [1.556, 7.135, 11.392], [6.154, 0.969, 7.692], [7.594, 1.298, 5.524], [10.492, 2.656, 8.236], [0.578, 3.699, 7.141], [7.615, 8.665, 9.813], [4.907, 2.667, 10.702], [1.429, 7.278, 9.778], [2.292, 10.255, 10.095], [9.18, 1.547, 5.863], [5.479, 10.035, 9.741], [6.654, 5.392, 6.117], [1.202, 3.818, 11.492], [2.401, 10.009, 11.715], [1.204, 1.643, 8.614], [6.63, 6.366, 16.281], [9.018, 10.279, 12.697], [5.338, 1.62, 11.826], [9.155, 4.371, 11.809], [7.882, 5.614, 7.123], [3.874, 9.891, 6.147], [2.011, 6.292, 8.612], [0.236, 6.512, 12.112], [6.328, 6.243, 9.738], [5.508, 2.968, 5.98], [2.741, 6.027, 11.581], [10.183, 0.298, 5.513], [0.75, 9.684, 6.076], [4.953, 0.424, 5.445], [7.669, 7.138, 9.421], [9.308, 1.839, 7.461], [2.503, 4.562, 10.903], [10.279, 10.334, 10.138], [3.755, 3.643, 11.218], [0.666, 5.363, 5.004], [6.073, 1.426, 6.127], [3.725, 6.947, 6.31], [9.153, 5.271, 6.278], [5.13, 4.514, 8.118], [2.263, 4.847, 9.308], [10.202, 3.371, 11.112], [10.303, 4.247, 5.82], [4.221, 5.457, 5.852], [9.97, 3.443, 9.519], [1.02, 0.065, 9.098], [7.887, 0.66, 10.469], [6.31, 4.7, 9.207], [3.804, 10.355, 7.711], [2.155, 5.722, 14.154], [2.442, 7.147, 5.374], [4.506, 8.368, 6.072], [0.769, 9.697, 7.709], [0.193, 8.203, 5.61], [6.89, 9.893, 10.497], [6.471, 9.676, 12.049], [7.91, 7.113, 7.773], [4.909, 0.551, 8.661], [1.78, 8.557, 12.064], [7.689, 4.542, 8.344], [4.361, 1.875, 9.4], [3.37, 6.848, 7.906], [3.936, 9.888, 12.182], [8.777, 6.545, 10.454], [9.309, 0.487, 11.29], [1.237, 6.587, 23.15], [1.229, 2.585, 21.582], [1.237, 5.11, 21.767], [4.735, 1.333, 23.163], [7.385, 8.436, 14.562], [9.326, 2.176, 16.339], [2.987, 5.437, 23.583], [0.998, 2.456, 19.366], [10.273, 6.56, 19.356], [2.288, 10.52, 15.691], [6.485, 3.996, 22.056], [6.487, 0.185, 23.589], [1.234, 1.33, 23.162], [8.233, 10.364, 21.768], [6.496, 1.045, 19.8], [3.043, 3.755, 19.989], [2.74, 6.72, 19.072], [1.258, 4.416, 18.025], [6.481, 4.658, 18.027], [4.696, 2.188, 19.502], [8.236, 6.586, 23.153], [4.732, 7.834, 21.575], [1.235, 10.365, 21.761], [9.798, 5.023, 18.027], [2.984, 2.627, 23.537], [8.23, 2.587, 21.577], [4.521, 7.725, 14.832], [7.829, -0.066, 14.349], [6.488, 7.876, 23.53], [8.235, 1.335, 23.161], [4.736, 10.361, 21.774], [2.985, 3.995, 22.061], [10.005, 1.295, 19.921], [9.322, 10.407, 15.747], [0.357, 1.967, 17.55], [7.946, 5.923, 18.692], [6.485, 9.248, 22.058], [9.984, 9.251, 22.047], [6.711, 10.237, 18.219], [3.17, 4.9, 18.328], [8.284, 8.705, 17.731], [4.736, 6.581, 23.158], [2.979, 7.879, 23.528], [9.978, 2.631, 23.539], [8.231, 7.836, 21.568], [1.164, 7.942, 19.524], [1.008, 8.965, 17.711], [9.986, 5.442, 23.581], [4.735, 5.11, 21.768], [5.678, 0.434, 14.059], [9.986, 7.882, 23.518], [4.609, 7.703, 19.438], [4.732, 2.583, 21.578], [2.984, 9.247, 22.053], [4.951, 0.849, 17.824], [9.418, 4.344, 15.835], [9.94, 6.776, 16.787], [6.528, 8.695, 19.8], [8.46, 7.663, 19.491], [9.987, 0.187, 23.578], [6.486, 5.435, 23.581], [9.955, 8.968, 19.994], [2.778, 1.349, 19.221], [8.31, 2.206, 19.539], [2.981, 0.185, 23.582], [3.025, 9.06, 19.845], [8.235, 5.114, 21.765], [1.238, 7.836, 21.564], [6.482, 2.628, 23.532], [9.984, 3.998, 22.062], [6.478, 3.64, 19.835], [9.933, 3.858, 19.886], [6.39, 3.746, 16.262], [7.766, 1.952, 14.845], [6.084, 8.092, 15.85], [4.622, 3.439, 17.967], [5.365, 1.89, 15.833], [8.584, 6.188, 13.386], [3.42, 2.402, 14.75], [7.373, 4.548, 14.578], [10.676, 8.251, 14.881], [5.102, 5.918, 18.849], [10.035, 8.738, 16.518], [1.773, 0.656, 12.662], [8.092, 1.081, 17.778], [5.244, 4.898, 13.855], [3.909, 5.88, 14.687], [10.556, 6.054, 14.718], [0.332, 2.168, 14.851], [1.926, 1.345, 14.478], [4.954, 8.612, 17.648], [2.991, 10.242, 17.771], [6.525, 10.082, 16.18], [9.908, 1.926, 11.666], [3.716, 5.411, 16.437], [8.395, 3.501, 17.91]]}, "run_times": ["melt and quench of 2 cells with the learned potential PET-MAD, 64 runs (168 atoms): 2,312 to 5,656 s each on 4 vCPUs (AMD EPYC, Intel Xeon).", "r²SCAN relaxation in VASP, 128 runs (168 atoms): 1,260 to 5,704 s each on 16 vCPUs (AMD EPYC, Intel Xeon).", "HSE06 single point in VASP, 4 runs (168 atoms): 2,047 to 4,325 s each on 16 vCPUs (AMD EPYC)."]}